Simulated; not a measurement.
{"formula": "Li2V2SeS3", "space_group": "P3m1", "property": "magnetic ground state among collinear orders", "method": {"name": "r²SCAN", "program": "dft", "known_error": "On insulators without a U in our tests, it told rightly whether a magnet has a net moment or is an antiferromagnet in 124 of 135, missed measured ordered moments by 0.4 μB on average, and gave an order to 9 of 22 that really have none. Its competing phases and elements may have used any of our builds. Put on one zero, their energies agreed within 0.13 meV per atom in nine of ten, but about one magnetic run in fifty ended in another state."}, "notes": ["The moments are spins alone, and a site's is that within a sphere whose radius is about 0.4 of its atom's shortest bond.", "A label such as V1 counts that element's sites, in the structure's order."], "caution": "Some of these results are doubtful; see the notes after them.", "values": {"magnetic_order": "antiferromagnetic", "kind_of_order_is_decided_in_this_method": true, "net_moment_μB_per_formula_unit": 0.0, "site_moments_μB": {"V1": [1.31, -1.31], "V2": [1.32, -1.32], "Se": [0.03, -0.03]}, "list_of_orders": [{"order": "the ground state's order (spins opposed in 2/3 of the V1–V1 pairs at 3.34 Å, 2/3 of the V2–V2 pairs at 3.34 Å, 1/3 of the V1–V1 pairs at 5.79 Å and all of the V1–V2 pairs at 6.58 Å)", "energy_meV_per_magnetic_atom": -133}, {"order": "spins opposed in 2/3 of the V1–V1 pairs at 3.34 Å, 2/3 of the V2–V2 pairs at 3.34 Å, 2/3 of the V1–V1 pairs at 5.79 Å and none of the V1–V2 pairs at 6.58 Å", "energy_meV_per_magnetic_atom": -109}, {"order": "spins opposed in 2/3 of the V1–V1 pairs at 3.34 Å, 2/3 of the V2–V2 pairs at 3.34 Å, 2/3 of the V1–V1 pairs at 5.79 Å and all of the V1–V2 pairs at 6.58 Å", "energy_meV_per_magnetic_atom": -109}, {"order": "no moments", "energy_meV_per_magnetic_atom": 0}]}, "structure": {"cell": {"a": 3.356, "c": 12.825}, "sites": [["Li", "1a", 0, 0, 0], ["Li", "1a", 0, 0, 0.4897], ["V", "1a", 0, 0, 0.2425], ["V", "1a", 0, 0, 0.7302], ["Se", "1b", "1/3", "2/3", 0.8553], ["S", "1b", "1/3", "2/3", 0.618], ["S", "1c", "2/3", "1/3", 0.1283], ["S", "1c", "2/3", "1/3", 0.3561]], "relaxed_in": "r²SCAN", "starting_structure": "a calculated one from the Open Quantum Materials Database"}, "ground_state": {"method": "r²SCAN", "program": "dft", "energy_above_hull_meV_per_atom": null}, "notes_on_the_results": {"notes": ["By their coarse meshes of k-points, the list's energies can be several meV off.", "Spins are opposed in 2/3 of the V1–V1 pairs at 3.36 Å and in 2/3 of the V2–V2 pairs at 3.36 Å.", "This is the lowest state found from 17 collinear starts. The list's distances and energies, per V, are from rougher runs with fewer k-points, on one structure close to the final one. With the two compared states relaxed and with the full k-points, this state lies 106 meV per V below the state without moments. The list leaves out further states.", "By our own fit to the orders' energies, the V1–V1 pairs at 3.34 Å favour opposed spins, yet this order has 1/3 of them parallel. So a non-collinear order, which this search leaves out, may be lower.", "In its magnetic order, a distortion shifts atoms by up to 0.01 Å, which is averaged out in the structure that is given.", "Calculated moments can open a gap as narrow as this crystal's in one that is really a metal, as r²SCAN's do in TaSe₂, though a real gap may also be wider."]}}